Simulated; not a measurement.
{"formula": "Ga3AlP4", "space_group": "P-43m", "property": "a dopant's or impurity's charge states, levels and formation energy", "of": {"defect": "interstitial F"}, "series": ["Guests between the atoms in Ga3AlP4 (P-43m)", "F between the atoms in different crystals"], "results": {"r²SCAN": {"method": {"name": "r²SCAN supercell at one k-point, searched from several starting structures in PBEsol, corrected for its size, and set against HSE06's band edges, with the energies of the states that are stable or nearly so from a larger supercell of 96 atoms", "program": "VASP 6.6.1 for the supercells and the alignment of the band edges, and our DFT code for the host's permittivities, gap in HSE06 and competing phases, with our own scripts for the search, the relaxations and the size correction", "known_error": "As it's run here, against 10 measured levels of interstitials (all in Si or Ge), this method was 0.08 eV off on average, or 7% of the gap (18% at worst), where guessing mid-gap is 27% off. Any that it didn't find in the gap (2) count as at its edge. That passed our mark. The tests of the method as it's run here weren't blind: the calculation, and our rules for which values count, were refined after results on those cases had been seen, though nothing was fitted to them. Formation energies were checked only for 8 interstitial 3d metals in Si, and were 0.43 eV (16%) from measured ones on average, and mostly too low.", "formation_energies": "They are VASP's, all raised by 0.04 eV, which is our DFT code's difference from it on single points at a charge of −1, each with its own elements. That is because VASP's PAW files here are lighter."}, "values": {"host_band_gap_in_HSE06_eV": 2.29, "stable_charges": [1, -1], "transition_levels": [{"charges": "+1/-1", "above_valence_band_eV": 0.43, "below_conduction_band_eV": 1.85}], "formation_energy_with_fermi_level_at_valence_band_top_eV": {"+1": 2.53, "-1": 3.4}, "formation_energy_with_fermi_level_in_mid_gap_eV": 2.26, "growth_for_these_energies": {"favours_the_defect": "most", "chemical_potentials_from_elements_at_0_K_eV": {"F": -4.67}, "in_equilibrium_with": ["elemental P", "solid AlP from the Materials Project", "solid AlF₃ from the Materials Project"]}}, "bader_charges": {"method": "Bader's partition of r²SCAN's density in our DFT code, on VASP's structures and spins, in units of e. They are usually much smaller than formal charges.", "by_the_cell's_charge": {"+1": {"guest": -0.91, "nearest_neighbours": [{"element": "Al", "count": 1, "mean_charge": 2.29, "in_the_perfect_crystal": 2.21}, {"element": "P", "count": 1, "mean_charge": 0.0, "in_the_perfect_crystal": -1.24}]}, "−1": {"guest": -0.92, "nearest_neighbours": [{"element": "Al", "count": 1, "mean_charge": 2.3, "in_the_perfect_crystal": 2.21}]}}}, "second_code": {"method": "Our DFT code repeated the stable states in r²SCAN as single points on VASP's structures and spins, with its own PAW files and its own energies of the elements. It then searched each for a lower electronic state, with the spin free and the atoms held. The structures, the band edges, any change in a larger supercell and any hydrogen-like estimate are taken from the first calculation, so those aren't checked.", "levels_above_valence_band": {"(+1/−1)": {"VASP_eV": 0.43, "dft_eV": 0.43, "difference_as_percent_of_the_gap": -0.1}}, "formation_energy_from_the_elements_in_mid_gap": {"VASP_eV": -2.45, "dft_eV": -2.41, "difference_as_percent": 1.7}, "search_by_charge": {"+1": "It found no state more than 0.05 eV lower.", "−1": "It found no state more than 0.05 eV lower."}}}, "HSE06": {"method": {"name": "HSE06 supercell at one k-point, with the atoms relaxed from where r²SCAN left them after a search in PBEsol, and corrected for its size, with r²SCAN's changes of energy in a larger supercell of 96 atoms", "program": "Our DFT code, after the semilocal runs in VASP 6.6.1, with our own scripts for the search, the relaxations and the size correction", "known_error": "As it's run here, against 9 measured levels of interstitials (all in Si or Ge), this method was 0.13 eV off on average, or 12% of the gap (28% at worst), where guessing mid-gap is 26% off. Any that it didn't find in the gap (2) count as at its edge. That missed our pass mark, since it lacked over a fifth of the levels. It gave no value for 1 more. The tests of the method as it's run here weren't blind: the calculation, and our rules for which values count, were refined after results on those cases had been seen, though nothing was fitted to them."}, "values": {"host_band_gap_eV": 2.29, "stable_charges": [1, -1], "transition_levels": [{"charges": "+1/-1", "above_valence_band_eV": 0.5, "below_conduction_band_eV": 1.79}]}}, "DD-RSH-CAM": {"method": {"name": "DD-RSH-CAM supercell at one k-point, with the atoms relaxed from where r²SCAN left them after a search in PBEsol, and corrected for its size, with r²SCAN's changes of energy in a larger supercell of 96 atoms", "program": "Our DFT code, after the semilocal runs in VASP 6.6.1, with our own scripts for the search, the relaxations and the size correction", "known_error": "As it's run here, against 9 measured levels of interstitials (all in Si or Ge), this method was 0.23 eV off on average, or 20% of the gap (54% at worst), and mostly too high, where guessing mid-gap is 26% off. Any that it didn't find in the gap (2) count as at its edge. That missed our pass mark, since it lacked over a fifth of the levels. It gave no value for 1 more. The tests of the method as it's run here weren't blind: the calculation, and our rules for which values count, were refined after results on those cases had been seen, though nothing was fitted to them."}, "values": {"host_band_gap_eV": 2.38, "stable_charges": [1, -1], "transition_levels": [{"charges": "+1/-1", "above_valence_band_eV": 0.56, "below_conduction_band_eV": 1.81}]}}}, "agreement": "The functionals r²SCAN, HSE06 and DD-RSH-CAM agree that this defect can turn positive (a donor level) or negative (an acceptor level), and that it is stable at a charge of +1 and −1. A level counts here however deep it is, and needn't dope the crystal. The one level that can be compared is (+1/−1): r²SCAN, HSE06 and DD-RSH-CAM put it 19%, 22% and 24% of the way up their gaps, and differ by 5% of the gap. These results aren't independent: the hybrids start from r²SCAN's structures and spins, or from each other's, and try no other charge, and r²SCAN takes HSE06's band edges.", "formation_energy_from_the_elements_in_mid_gap": {"about": "The guest comes from its element at 0 K, and any atom that it replaces returns to its own, so no compound limits their chemical potentials. The Fermi level is in the middle of HSE06's gap, and each method has its own lowest charge there. The elements have r²SCAN's structures and magnetic orders in each method, but for weak moments and moves worth under 0.05 eV, and any change that r²SCAN found in a larger supercell is added in each. Unless it's noted otherwise, the r²SCAN and rev-vdW-DF2 values are VASP's, shifted by our DFT code's difference from it on single points in r²SCAN. The HSE06 value comes from the same code and supercells as its levels, with no dispersion forces. The rev-vdW-DF2 value comes from single points in VASP on r²SCAN's structures and spins, at each charge within 0.5 eV of the lowest in r²SCAN. HSE06's and rev-vdW-DF2's formation energies haven't been checked against measurements.", "r²SCAN": {"program": "VASP, shifted towards our DFT code", "charge": -1, "energy_eV": -2.41}, "HSE06": {"program": "our DFT code", "charge": -1, "energy_eV": -2.17, "by_charge_with_fermi_level_at_valence_band_top_eV": {"+1": -2.03, "−1": -1.03}}, "rev-vdW-DF2": {"program": "VASP, shifted towards our DFT code", "charge": -1, "energy_eV": -2.42}, "agreement": {"on_the_sign": "they agree", "spread_eV": 0.25, "spread_as_percent_of_the_mean_size": 11}}, "explaining_quantities": {"about": "These are for the first supercell, and the charges that came out stable, except those whose energy is only an estimate. Each functional relaxes from the last one's structure, and stops once it's predicted to gain under 8 meV more (16 in r²SCAN, after its first step), so distances may be a few hundredths of an Å off its own minimum, or still the last one's. One k-point can split bonds that should be equal, by as much as 6% for a soft centre in a narrow gap, and so a splitting of that size doesn't show a real distortion. A guest's move off its site may be false too. Orbitals are Kohn–Sham ones at the supercell's one k-point, which misses the band edges, and count from that functional's own valence-band top with no correction for the cell's charge, so they aren't transition levels. The nearest atoms needn't all be bonded.", "host_band_edges_on_r²SCAN's_structure_with_the_mean_potentials_aligned": {"r²SCAN": {"valence_band_top_eV": 0.0, "conduction_band_bottom_eV": 1.89}, "HSE06": {"valence_band_top_eV": -0.26, "conduction_band_bottom_eV": 2.03}}, "host_static_permittivity_in_r²SCAN_principal_values": [10.9, 10.9, 10.9], "r²SCAN": {"moments_and_shares": "within VASP's atomic spheres", "by_charge": {"+1": {"nearest_atoms_Å": {"P": [1.75, 3.05], "Al": [1.8], "Ga": [2.98]}, "largest_move_of_a_host_atom_Å": 0.61, "the_cell's_moment_μB": 0, "highest_filled_orbital": {"eV": -0.7, "percent_on_the_guest": 0}, "lowest_empty_orbital": {"eV": 1.62, "percent_on_the_guest": 12}}, "-1": {"no_atom_moved_in_this_functional": true, "nearest_atoms_Å": {"Al": [1.86], "Ga": [2.39, 2.4, 2.41]}, "largest_move_of_a_host_atom_Å": 0.31, "the_cell's_moment_μB": 0, "highest_filled_orbital": {"eV": -0.55, "percent_on_the_guest": 1}, "lowest_empty_orbital": {"eV": 2.13, "percent_on_the_guest": 0}}}}, "HSE06": {"moments_and_shares": "Hirshfeld's and Voronoi's, in our DFT code", "by_charge": {"+1": {"nearest_atoms_Å": {"P": [1.74, 3.05], "Al": [1.8], "Ga": [2.98]}, "largest_move_of_a_host_atom_Å": 0.6, "the_cell's_moment_μB": 0, "highest_filled_orbital": {"eV": -0.75, "percent_on_the_guest": 0}, "lowest_empty_orbital": {"eV": 2.18, "percent_on_the_guest": 9}}, "-1": {"nearest_atoms_Å": {"Al": [1.85], "Ga": [2.4, 2.4, 2.42]}, "largest_move_of_a_host_atom_Å": 0.3, "the_cell's_moment_μB": 0, "highest_filled_orbital": {"eV": -0.59, "percent_on_the_guest": 1}, "lowest_empty_orbital": {"eV": 2.56, "percent_on_the_guest": 1}}}}, "DD-RSH-CAM": {"moments_and_shares": "Hirshfeld's and Voronoi's, in our DFT code", "by_charge": {"+1": {"nearest_atoms_Å": {"P": [1.71, 3.06], "Al": [1.78], "Ga": [2.99]}, "largest_move_of_a_host_atom_Å": 0.59, "the_cell's_moment_μB": 0, "highest_filled_orbital": {"eV": -0.73, "percent_on_the_guest": 0}, "lowest_empty_orbital": {"eV": 2.37, "percent_on_the_guest": 9}}, "-1": {"nearest_atoms_Å": {"Al": [1.84], "Ga": [2.39, 2.39, 2.41]}, "largest_move_of_a_host_atom_Å": 0.31, "the_cell's_moment_μB": 0, "highest_filled_orbital": {"eV": -0.58, "percent_on_the_guest": 0}, "lowest_empty_orbital": {"eV": 2.68, "percent_on_the_guest": 1}}}}}, "structure": {"host": {"relaxed_in": "r²SCAN", "relaxed_by": "our DFT code", "cell": {"a": 5.459}, "sites": [["Ga", "3c", 0, 0.5, 0.5], ["Al", "1a", 0, 0, 0], ["P", "4e", 0.25, 0.25, 0.25]], "starting_structure": "an ordered model of a disordered alloy, made by putting other elements into a structure from the Materials Project or the Crystallography Open Database and relaxing it with the learned potential PET-OMat"}, "defect_in_r²SCAN": {"supercell_vectors_Å": [[-5.459, -5.459, 5.459], [-5.459, 5.459, 5.459], [-5.459, 0.0, -10.919]], "the_16_nearest_atoms_from_the_guest_by_charge_Å": {"+1": [["P", 1.19, 0.91, 0.9], ["Al", -0.84, -1.13, -1.12], ["Ga", -0.52, 2.07, 2.07], ["P", -1.96, 0.54, -2.27], ["P", -1.97, -2.28, 0.54], ["Ga", 2.32, -0.85, 2.03], ["Ga", 2.33, 2.03, -0.86], ["P", 0.86, -2.24, -2.24], ["P", -1.88, 0.56, 3.26], ["P", -1.87, 3.27, 0.55], ["Ga", -3.25, 1.89, -0.81], ["Ga", -3.26, -0.82, 1.89], ["P", 0.83, -2.18, 3.27], ["P", 0.85, 3.28, -2.18], ["Ga", -0.51, 1.9, -3.55], ["Ga", -0.52, -3.56, 1.9]], "-1": [["Al", 1.07, -1.08, -1.07], ["Ga", -1.44, 1.44, -1.25], ["Ga", 1.25, 1.45, 1.45], ["Ga", -1.45, -1.26, 1.45], ["P", -0.13, 0.13, -2.74], ["P", -0.13, -2.74, 0.14], ["P", 2.74, 0.13, 0.14], ["P", -2.88, 0.13, 0.13], ["P", -0.13, 0.13, 2.88], ["P", -0.13, 2.88, 0.14], ["P", 2.52, -2.53, -2.51], ["Ga", 1.27, 1.5, -4.02], ["Ga", 4.02, 1.5, -1.26], ["Ga", -1.48, -1.26, -4.03], ["Ga", 4.03, -1.26, 1.5], ["Ga", -1.48, -4.04, -1.26]]}}}, "notes": {"on all the methods": ["Charges from +1 to −1 were calculated, in a supercell of 48 atoms whose images lie 9.5 Å apart. There, at one mean-value k-point, away from Γ, VASP relaxed 71 defect structures with PBEsol, and then, with r²SCAN, the best at each charge that the defect held. A relaxation stops, often at its first step in the second functional, once it is predicted to gain under 4 meV more in the first or 8 meV in the second (16 after its first step), and that gain is counted. One that runs out of steps may have up to 50 meV left. The size correction (after Kumagai and Oba) uses a static permittivity of 10.9. Of the structures in PBEsol, 48 began from random places, at charges of +1 and −1, and two of these came to no usable end. An earlier best structure at each such charge was also relaxed further in PBEsol, towards a tolerance of 0.2 meV. Where PBEsol left other forms near the best there, the lowest few were relaxed in r²SCAN too. Last, five in PBEsol began from the best structure of a nearby charge. That stage found no clearly lower state that is counted. Since the first supercell's size can decide between close structures, two more of them, at charges of +1 and −1, were relaxed in r²SCAN in a larger one too. No clearly lower state came of that.", "Only its likeliest places and some random ones were calculated, so a lower one may have been missed.", "A guest that takes a host atom's site, and leaves that atom between the others, can count as this defect too, but the search often misses such forms. The values aren't compared with those of the two as separate defects, which may cost less.", "Only the nearest neighbours are listed, so longer bonds may be left out.", "Every value leaves out spin–orbit coupling, which in r²SCAN narrows the host's gap by 0.02 eV (1%).", "The host was relaxed with its symmetry kept. On a coarser k-mesh that both codes took, VASP's gap with the supercell's PAW files differs from our DFT code's in HSE06 by +0.000 eV (+0.0%), and in DD-RSH-CAM by +0.007 eV (+0.3%).", "DD-RSH-CAM's share of exact exchange comes from the electronic permittivity in r²SCAN, and wasn't made self-consistent. Fitted to the screening in the random-phase approximation on r²SCAN's bands, its inverse range is 1.25 Å⁻¹.", "The search can still miss a lower structure. In 91 settled defects of a random sample, twelve further random starting structures at each charge that they held lowered the least energy at some Fermi level by over 0.1 eV in 11, in r²SCAN's first supercell. The median of those falls was 0.4 eV (17% of the gap), and the largest 1.9 eV. Counting unstable charges too, 27 of 424 states fell by over 0.1 eV. This record's search had one more round than was tested there, and how often that still misses a structure wasn't measured.", "To scale any error here, 0.1 eV is 4.4% of this crystal's gap in HSE06. The tests and other runs of ours that the methods' notes cite mostly used earlier builds of the programs."], "on r²SCAN": ["Aligned by the mean electrostatic potential, HSE06's valence-band top lies 0.26 eV below r²SCAN's, and its conduction-band bottom 0.14 eV above r²SCAN's, whose gap is 1.89 eV with the supercell's settings. Unless it is said below, a deep level stays put while those edges move, so its depth changes by that edge's shift.", "With r²SCAN, VASP also relaxed the states that are stable or nearly so in a larger supercell, of 96 atoms whose images lie 13.4 Å apart, and corrected them likewise. That changed their energies by +0.07 eV at +1, +0.06 eV at 0 and +0.03 eV at −1. The results include those changes, while the structures are the first cell's. Any other charge takes the change of the nearest one that was repeated. Counting from the valence-band top, the first cell alone gave (+1/−1) at 0.45 eV.", "The level (+1/−1) takes more than one electron at once (negative U), and there the charge 0 lies 0.36 eV higher by a hydrogen-like estimate.", "At a charge of −1, it has 1 Al at 1.86 Å. At a charge of +1, it has 1 P at 1.75 Å and 1 Al at 1.80 Å.", "These energies put the crystal 3 meV per atom above its competing phases of other formulas, which is within the functional's error, so it is taken as level with them, which narrows the chemical potentials' range or fixes them. From its element at 0 K, whatever else that would form, it costs 4.67 eV less.", "F₂ is taken as no richer than at 1000 K and 1 bar, and all else is at 0 K.", "The chemical potentials rest on energies at 0 K in r²SCAN, by our DFT code, of the elements, the host and any competing phases, each relaxed within its symmetry and searched for lower magnetic states in small cells. Those phases were picked from lists of known and predicted crystals by earlier calculations and learned potentials' estimates, so one may have been missed. Unmeasured cells that seem to be only the host with a little of the guest weren't counted."], "on HSE06": ["Our DFT code then relaxed the perfect cell and three of the defect's structures in HSE06, on the same lattice. The perfect cell's atoms hardly moved. The valence-band top and the gap of 2.29 eV are HSE06's by our DFT code for the crystal's own cell, whose atoms were relaxed likewise, but on a k-mesh and with its symmetry kept. That hardly changed the gap.", "At each structure's end our DFT code searched for a lower electronic state, with the net spin free. The atoms were held in that search, so it can miss a state that is lower only once they have moved. For the states that count it found none more than 0.03 eV lower.", "With r²SCAN, VASP also relaxed the states that are stable or nearly so in a larger supercell, of 96 atoms whose images lie 13.4 Å apart, and corrected them likewise. That changed their energies by +0.07 eV at +1, +0.06 eV at 0 and +0.03 eV at −1. HSE06 wasn't run in that cell, and its energies at those charges are given the same changes. Any other charge takes the change of the nearest one that was repeated.", "As the Fermi level rises through the gap, the defect's charge goes from +1 to −1. (+1/−1) lies 0.50 eV above the valence-band top and 1.79 eV below the conduction-band bottom. It takes more than one electron at once (negative U), and there the charge 0 lies 0.43 eV higher by a hydrogen-like estimate.", "Counting from the valence-band top, the study from r²SCAN's energies, in the same gap, has (+1/−1) at 0.43 eV.", "At a charge of −1, it has 1 Al at 1.85 Å. At a charge of +1, it has 1 P at 1.74 Å and 1 Al at 1.80 Å.", "The defect's own relaxation in HSE06 gained 0.01 eV at +1, 0.01 eV at 0 and 0.01 eV at −1."], "on DD-RSH-CAM": ["Our DFT code then relaxed the perfect cell and three of the defect's structures in DD-RSH-CAM, on the same lattice. The perfect cell's atoms moved by up to 0.01 Å, which gained 0.01 eV, and the defect's structures were given the same moves beforehand. The valence-band top and the gap of 2.38 eV are DD-RSH-CAM's by our DFT code for the crystal's own cell, whose atoms were relaxed likewise, but on a k-mesh and with its symmetry kept. That widened the gap by 0.01 eV. DD-RSH-CAM's share of exact exchange falls from 100% at short range to 11% at long range, which is the inverse of the crystal's electronic permittivity, and is half way between at 0.4 Å.", "At each structure's end our DFT code searched for a lower electronic state, with the net spin free. The atoms were held in that search, so it can miss a state that is lower only once they have moved. For the states that count it found none more than 0.03 eV lower.", "With r²SCAN, VASP also relaxed the states that are stable or nearly so in a larger supercell, of 96 atoms whose images lie 13.4 Å apart, and corrected them likewise. That changed their energies by +0.07 eV at +1, +0.06 eV at 0 and +0.03 eV at −1. DD-RSH-CAM wasn't run in that cell, and its energies at those charges are given the same changes. Any other charge takes the change of the nearest one that was repeated.", "As the Fermi level rises through the gap, the defect's charge goes from +1 to −1. (+1/−1) lies 0.56 eV above the valence-band top and 1.81 eV below the conduction-band bottom. It takes more than one electron at once (negative U), and there the charge 0 lies 0.49 eV higher by a hydrogen-like estimate.", "Counting from the valence-band top, the study from r²SCAN's energies, in HSE06's gap of 2.3 eV, has (+1/−1) at 0.43 eV. That puts (+1/−1) 1.85 eV below HSE06's conduction-band bottom.", "At a charge of −1, it has 1 Al at 1.84 Å. At a charge of +1, it has 1 P at 1.71 Å and 1 Al at 1.78 Å.", "The defect's own relaxation in DD-RSH-CAM gained 0.03 eV at +1, 0.03 eV at 0 and 0.02 eV at −1."]}, "run_times": ["HSE06 single point, with a search for lower states, in our DFT code (48 atoms): 138 s on 8 vCPUs (AMD EPYC).", "HSE06 relaxation, with a search for lower states, in our DFT code, 4 runs (48 to 49 atoms): 101 to 407 s each on 8 vCPUs (AMD EPYC, Intel Xeon).", "HSE06 band edges of the host in our DFT code, 2 runs (8 atoms): 10 to 20 s each on 16 vCPUs (AMD EPYC, Intel Xeon).", "HSE06 relaxation of the host's own cell in our DFT code (8 atoms): 9 s on 8 vCPUs (AMD EPYC).", "DD-RSH-CAM single point, with a search for lower states, in our DFT code (48 atoms): 223 s on 8 vCPUs (AMD EPYC).", "DD-RSH-CAM relaxation, with a search for lower states, in our DFT code, 4 runs (48 to 49 atoms): 415 to 641 s each on 8 vCPUs (AMD EPYC, Intel Xeon).", "DD-RSH-CAM band edges of the host in our DFT code, 2 runs (8 atoms): 25 to 26 s each on 16 vCPUs (Intel Xeon).", "DD-RSH-CAM relaxation of the host's own cell in our DFT code (8 atoms): 35 s on 8 vCPUs (Intel Xeon).", "HSE06 single point of a reference in our DFT code (2 atoms): 5 s on 8 vCPUs (AMD EPYC).", "r²SCAN single point, with a search for lower states, in our DFT code, 3 runs (48 to 49 atoms): 33 to 51 s each on 8 vCPUs (AMD EPYC, Intel Xeon).", "r²SCAN single point of a reference in our DFT code (2 atoms): 5 s on 8 vCPUs (AMD EPYC)."]}